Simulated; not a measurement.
{"formula": "BiScF6", "space_group": "R-3", "property": "refractive index and optical absorption", "method": {"name": "r²SCAN with spin–orbit coupling, by independent particles, with the shift that would give HSE06's gap without the coupling, and without excitons, local fields or phonons", "program": "dft", "known_error": "In our tests it missed 15 measured gaps of compounds of Tl, Pb or Bi by 0.4 eV on average, mostly too low, and eight refractive indices were 4% too high."}, "notes": ["Each transition is smeared by 0.1 eV, which limits how well an onset is placed.", "The remaining notes are on the crystal's structure and ground state.", "Without spin–orbit coupling, the gap in r²SCAN of a compound of Pb, Bi or Po can be far wider than the real one, as it is in PbTe and Bi₂Te₃.", "With spin–orbit coupling a gap in r²SCAN is usually too narrow, so it needn't be nearer the real one than the gap without."], "values": {"refractive_index_at_long_wavelengths": 1.57, "electronic_permittivity": 2.45, "refractive_index_at_589_nm": 1.59, "birefringence_at_long_wavelengths": 0.006, "birefringence_at_589_nm": 0.006, "abbe_number": 38, "onset_of_direct_absorption_at_1_per_μm_eV": 5.78, "onset_above_band_gap_eV": 0.07, "onset_of_direct_absorption_at_10_per_μm_eV": 5.87, "direct_absorption_at_589_nm_per_μm": 0, "efficiency_of_an_ideal_solar_cell_0.5_μm_thick_by_direct_absorption_percent": 0.0}, "structure": {"cell": {"a": 5.719, "c": 14.936}, "sites": [["Bi", "3a", 0, 0, 0], ["Sc", "3b", 0, 0, 0.5], ["F", "18f", 0.0215, 0.4123, 0.2451]], "relaxed_in": "r²SCAN", "starting_structure": "a calculated one from the Alexandria database"}, "ground_state": {"method": "r²SCAN", "program": "dft", "energy_above_hull_meV_per_atom": 60, "magnetic_order": "none"}, "notes_on_the_results": {"notes": ["Every transition is moved up by 1.03 eV, which without the coupling would make the least direct gap 6.89 eV, as in HSE06. The coupling narrows r²SCAN's least direct gap by 1.10 eV, to 4.76 eV, which the shift makes 5.78 eV. It narrows r²SCAN's band gap by 1.10 eV, and the same change turns the 6.82 eV in HSE06 into 5.71 eV.", "Up to 13 eV, the mean ε₂, smoothed by 0.1 eV, has peaks of 2.6 at 6.2 eV, 3.4 at 8.7 eV, 3.5 at 9.4 eV and 1.5 at 11.3 eV.", "Without the coupling, by the same functional and shift, absorption would reach 1 per μm at 6.89 eV, which is 0.07 eV above its band gap of 6.82 eV; the index at 589 nm would be 1.57; the Abbe number would be 45.6; a film's efficiency would be 0.0%."]}, "run_times": {"this_property": ["r²SCAN single point (8 atoms, 4×4×4 k-mesh): 6 s on 4 vCPUs (AMD EPYC).", "HSE06 single point with band energies (8 atoms, 50 k-points, bands at 3 k-points): 11 s on 16 vCPUs (AMD EPYC).", "r²SCAN+SOC single point with band energies (8 atoms, 4×4×4 k-mesh, with a search for the band edges over many further k-points): 5 s on 16 vCPUs (AMD EPYC).", "r²SCAN+SOC single point with independent-particle optics (8 atoms, 100 k-points, 6,400-point k-mesh for the optics, 140 bands): 5.5 min on 16 vCPUs (AMD EPYC).", "r²SCAN single point with independent-particle optics (8 atoms, 100 k-points, 6,400-point k-mesh for the optics, 70 bands): 58 s on 16 vCPUs (AMD EPYC).", "r²SCAN single point with independent-particle optics (8 atoms, 5×5×5 k-mesh, 70 bands, k·p interpolation between the k-points): 28 s on 4 vCPUs (AMD EPYC).", "Together these used 1.8 vCPU-hours."]}}